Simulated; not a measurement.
{"formula": "Cs2CaAg2(SCN)6·2H2O", "space_group": "P2_1/c", "property": "orbital make-up of the electronic states", "method": {"name": "r²SCAN+rVV10, with Löwdin's projections of the states", "program": "our DFT code", "known_error": "In our tests on 61 crystals, our DFT code and VASP agreed within 0.05 eV on a centre and 1 point on a share nine times in ten, but another choice of orbitals often changes a share by 10 to 60% of itself, and typically moves a centre by 0.1 eV, or by 0.3 for an early metal's d and 0.7 for a metal's p."}, "notes": ["Our DFT code projects the states on free atoms' orbitals, made orthogonal by Löwdin's method, and our own script averages over energy, so counts and shares are approximate.", "A shell's centre is the mean energy of the middle 80% of its filled states, over all its element's atoms, and its marks are the means around their 10% and 90% points. Its count includes its share of the bonds, so a formally empty shell has one too.", "What a shell has below the lowest energy that is counted, as in the 2s bands of N, O and F, is left out, so its count can be short.", "Energies are from the valence-band top, and states are counted down to −12 eV, or −17 for Cs 5p. A shell may have gaps between its marks, so its centre is a mean and needn't be a level. Weight in a distant band can pull a mark far out, and the centre too.", "The shares of the highest filled and the lowest empty state are means over any states that are degenerate with them. Those within 0.3 eV can differ, since a flatter band nearby can outweigh that state.", "The empty d shell of Ca is projected on for the shares, and not for the counts.", "The empty d shell of Cs isn't projected on, so the other atoms' shares take in part of that weight.", "The d shell of Ca is wide enough to take in part of the neighbours' states, so its weight in the filled states can be too high.", "These states are calculated without spin–orbit coupling, which would split Cs 5p.", "The remaining notes are on the crystal's structure and ground state.", "r²SCAN+rVV10 puts Cu's and Ag's filled d levels too high, so such a compound's gap is typically 0.6 to 1.1 eV too narrow, and can close."], "caution": "Some of these results are doubtful; see the notes after them.", "structure": {"cell": {"a": 7.78, "b": 18.931, "c": 7.557, "beta": 94.67}, "sites": [["Cs", "4e", 0.2448, 0.1109, 0.4823], ["Ag", "4e", 0.2777, 0.7176, 0.9786], ["Ca", "2a", 0, 0, 0], ["C", "4e", 0.0017, 0.6778, 0.6393], ["C", "4e", 0.1884, 0.562, 0.12], ["C", "4e", 0.4706, 0.1523, 0.9625], ["O", "4e", 0.2941, 0.0153, 0.1059], ["N", "4e", 0.0359, 0.12, 0.9027], ["N", "4e", 0.0998, 0.5431, 0.2294], ["N", "4e", 0.4759, 0.1038, 0.8655], ["H", "4e", 0.3691, 0.5256, 0.6316], ["H", "4e", 0.3521, 0.0435, 0.0207], ["S", "4e", 0.0541, 0.7419, 0.2053], ["S", "4e", 0.3053, 0.5844, 0.9596], ["S", "4e", 0.4574, 0.2174, 0.1036]], "relaxed_in": "r²SCAN+rVV10", "starting_structure": "a measured one from the Crystallography Open Database"}, "values": {"filled_shells": {"Cs 5p": {"electrons_per_atom": 6.0, "centre_eV": -7.52, "lower_mark_eV": -7.7, "upper_mark_eV": -6.6}, "Ag 4d": {"electrons_per_atom": 9.9, "centre_eV": -2.57, "lower_mark_eV": -3.8, "upper_mark_eV": -0.7}, "C 2p": {"electrons_per_atom": 2.1, "centre_eV": -4.46, "lower_mark_eV": -5.6, "upper_mark_eV": -3.3}, "O 2p": {"electrons_per_atom": 5.1, "centre_eV": -4.98, "lower_mark_eV": -8.6, "upper_mark_eV": -2.8}, "N 2p": {"electrons_per_atom": 3.7, "centre_eV": -3.67, "lower_mark_eV": -5.5, "upper_mark_eV": -0.8}, "H 1s": {"electrons_per_atom": 0.4, "centre_eV": -8.11, "lower_mark_eV": -8.6, "upper_mark_eV": -5.4}, "S 3p": {"electrons_per_atom": 4.3, "centre_eV": -2.78, "lower_mark_eV": -6.7, "upper_mark_eV": -0.4}}, "shares_within_0.3_eV_of_the_valence_band_top_percent": {"S 3p": 54, "Ag 4d": 24, "N 2p": 19, "the rest": 3}, "shares_within_0.3_eV_of_the_conduction_band_bottom_percent": {"C 2p": 25, "N 2p": 15, "Ca 3d": 11, "S 3p": 4, "H 1s": 1, "the rest": 44}, "shares_of_the_highest_filled_state_percent": {"S 3p": 56, "Ag 4d": 22, "N 2p": 18, "C 2p": 1, "the rest": 2}, "shares_of_the_lowest_empty_state_percent": {"C 2p": 8, "N 2p": 6, "Ca 3d": 5, "S 3p": 3, "H 1s": 1, "the rest": 76}}, "ground_state": {"method": "r²SCAN+rVV10", "program": "our DFT code", "energy_above_hull_meV_per_atom": 158, "magnetic_order": "none"}, "notes_on_the_results": {"notes": ["The highest energy at which Cs 5p holds most of the states is −7.45 eV, and the next band begins 0.40 eV above that.", "The rest of the states lies in shells that aren't named, such as most elements' outer s, or in no orbital, as between the atoms. At the conduction-band bottom it is so large that the named shells are a poor description. Most metals' empty p shells aren't projected on, so their neighbours' counts and shares take in part of that weight."]}, "run_times": {"this_property": ["Our DFT code, r²SCAN+rVV10 single point with density of states, 2 runs (58 atoms, 48 k-points, 168-point k-mesh for the density of states): 3.7 to 3.8 min each on 16 vCPUs (AMD EPYC).", "Of these, the runs added for the analysis of the shells (methods run: r²SCAN+rVV10) used 61 vCPU-minutes.", "Of these, the runs added for the analysis of the band edges (methods run: r²SCAN+rVV10) used 59 vCPU-minutes.", "A calculation may also rest on runs that weren't added for it."]}}